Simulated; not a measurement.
{"formula": "AuPbSb", "space_group": "P6_3mc", "property": "plasma frequency and Fermi velocity", "method": {"name": "r²SCAN+rVV10", "program": "The DFT code and BoltzTraP2 26.3.1", "known_error": "In our tests on 28 metals, its plasma frequencies missed the measured ones by 13% in the median and were mostly too high, most of all in the magnets Fe and FeSn, at 1.7 and 2.6 times the measured."}, "notes": ["BoltzTraP2 interpolated the bands from 640 irreducible k-points. The sums over the Fermi surface are at 300 K, without spin–orbit coupling. The plasma frequency is Drude's, unscreened. All electrons are taken to have one mean free path λ, which isn't calculated. Correlations that make electrons heavier are left out."], "structure": {"cell": {"a": 4.584, "c": 8.87}, "sites": [["Au", "2b", "1/3", "2/3", 0], ["Pb", "2a", 0, 0, 0.1712], ["Sb", "2b", "1/3", "2/3", 0.4225]], "relaxed_in": "r²SCAN+rVV10", "starting_structure": "a calculated one, made by putting other elements into a structure from the Materials Project or the Crystallography Open Database and relaxing it with the learned potential PET-OMat"}, "values": {"plasma_frequency_eV": 3.45, "rms_fermi_velocity_1e5_m_per_s": 7.43, "resistivity_times_mean_free_path_1e-16_ohm_m2": 32.4, "lowest_plasma_frequency_eV": 3.37, "highest_plasma_frequency_eV": 3.49, "resistivity_times_mean_free_path_along_best_axis_1e-16_ohm_m2": 31.4, "resistivity_times_mean_free_path_along_worst_axis_1e-16_ohm_m2": 34.8}, "ground_state": {"method": "r²SCAN+rVV10", "program": "dft", "energy_above_hull_meV_per_atom": 0, "magnetic_order": "none"}, "notes_on_the_results": {"notes": ["The plasma frequency is 3.49 eV in the ab plane and 3.37 along c, with a root mean square of 3.45. On their own k-mesh, these sums have 0.22 states per eV and atom at the Fermi level.", "The resistivity times λ is 31.4 × 10⁻¹⁶ Ω m² in the ab plane and 34.8 along c, with a harmonic mean of 32.4."]}, "run_times": {"this_property": ["r²SCAN+rVV10 single point with band energies, 2 runs (6 atoms, 405 k-points): 22 s (bands at 56 k-points) and 31 s (bands at 120 k-points) on 4 vCPUs (Intel Xeon).", "r²SCAN+rVV10 single point with band energies, 5 runs (6 atoms, 405 k-points): from 12 s to 24 s (both of those: bands at 320 k-points) on 16 vCPUs (Intel Xeon), summing to 81 s.", "BoltzTraP2, band interpolation and Boltzmann transport, 4 runs (6 atoms, 6 bands): from 10 s (640 irreducible k-points) to 16 s (56 irreducible k-points) on 4 vCPUs (AMD EPYC), summing to 56 s.", "Together these used 29 vCPU-minutes."]}}